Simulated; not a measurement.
{"formula": "SmRhO3", "space_group": "Pnma", "property": "band gap under pressure", "method": {"name": "r²SCAN, from cells of slightly less and more volume with the shape and atoms relaxed, at 0 K", "program": "our DFT code", "known_error": "In our tests of r²SCAN on nine mostly stiff crystals without moments, the gap's dE/d ln V was on average 1.0 eV from the measured one and its dE/dP 7 meV per GPa, though a soft crystal's error per GPa can be many times that; none of those tests used our PAW files with 4f in the core."}, "notes": ["With 4f held in the core, the band edges are those of the other electrons, and the real crystal may have a 4f level between them.", "The remaining notes are on the crystal's structure and ground state.", "Sm is calculated as trivalent, with its 4f electrons held in the core, so their moment and levels are left out. Its PAW file is pslibrary's, regenerated with an added f projector that was set by agreement with VASP.", "Sm's empty 4f level may really lie below the conduction band, and narrow the gap."], "caution": "The crystal's structure or ground state is in some doubt; see the notes after the results.", "values": {"gap_slope_with_pressure_meV_per_GPa": 5.7, "gap_slope_with_log_volume_eV": -1.16, "least_direct_gap_slope_with_log_volume_eV": -1.2, "hydrostatic_bulk_modulus_GPa": 202}, "structure": {"cell": {"a": 5.814, "b": 7.701, "c": 5.298}, "sites": [["Sm", "4c", 0.0806, 0.25, 0.4723], ["Rh", "4a", 0, 0, 0], ["O", "4c", 0.4599, 0.25, 0.6184], ["O", "8d", 0.1938, 0.5557, 0.6813]], "relaxed_in": "r²SCAN", "starting_structure": "a measured one from the Crystallography Open Database"}, "ground_state": {"method": "r²SCAN", "program": "our DFT code", "energy_above_hull_meV_per_atom": 0, "band_gap_eV": 1.01, "magnetic_order_without_4f_moments": "none"}, "notes_on_the_results": {"notes": ["With 2% less and more volume (steps of 0.02 in ln V), and the shape and atoms relaxed, the pressure changes by +4.21 and −3.87 GPa, which is a bulk modulus of 202 GPa. Each 1% of volume changes a by 0.15%, b by 0.34% and c by 0.51%.", "The r²SCAN gap changes by +23 meV when squeezed and by −23 meV when stretched, so dE/d ln V is −1.16 eV and dE/dP is 5.7 meV per GPa.", "The least direct gap changes by +25 meV when squeezed and by −23 meV when stretched, so its dE/d ln V is −1.20 eV and its dE/dP is 6.0 meV per GPa.", "The remaining notes are on the crystal's structure and ground state.", "In our tests on compounds of Rh, Ir, Pd, Pt or Au with oxygen or a halogen, so narrow a gap in r²SCAN was typically 45 to 65% narrower than HSE06's, which may itself be too wide."]}, "run_times": {"this_property": ["Our DFT code, r²SCAN relaxation in a fixed cell, 8 runs (20 atoms, 180 k-points): from 12 s (2 steps) to 25 s (4 steps) on 16 vCPUs (AMD EPYC), summing to 2.2 min.", "Our DFT code, r²SCAN single point with band energies, 3 runs (20 atoms): from 8 s (36 k-points, bands at 44 k-points) to 11 s (96 k-points, bands at 44 k-points) on 16 vCPUs (AMD EPYC), summing to 30 s.", "Together these used 44 vCPU-minutes."]}}